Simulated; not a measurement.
{"formula": "NaVO3", "space_group": "C2/c", "property": "Seebeck coefficient against doping and temperature", "of": {"carriers": "holes"}, "method": {"name": "Boltzmann equation at a constant relaxation time, on r²SCAN's bands with spin–orbit coupling", "program": "The DFT code and BoltzTraP2 26.3.1", "known_error": "In our only tests with gaps over 1 eV in r²SCAN, on three oxides and TiCoSb, whose gaps reach 2.2 eV, it fell short of all 14 measured coefficients, typically by a third."}, "notes": ["BoltzTraP2 interpolated the bands from 136 k-points that symmetry leaves distinct, and misses further points near the edges by about 3 meV.", "Each mass is that of one parabolic band with as many holes and the same conductivity or Seebeck coefficient.", "The values without an axis are for grains of all orientations side by side. In so low a symmetry the axes are the conductivity's principal ones, which are found anew at each doping and temperature.", "While one sign of carrier conducts, the coefficient depends on how the relaxation time changes with energy, and not on its length. The second set of values has scattering in proportion to the density of states, which in doped crystals missed measurements by more, nearly always falling short, and sometimes had the wrong sign.", "Doping only moves the Fermi level in the static crystal's bands, which is crude at 10²¹ per cm³. Phonon drag and polarons are left out, and whether the crystal can be so doped or so heated isn't calculated.", "The remaining notes are on the crystal's structure and ground state.", "A measured crystal that otherwise matches it is reported with a distortion to a lower symmetry, which the calculated one lacks.", "In a chromate or an alkali metal's vanadate, the gap in r²SCAN can be too wide, as four were by 15 to 23% in our tests."], "caution": "Some of these results are doubtful; see the notes after them.", "values": {"net_doping_per_cm3": [1e+18, 1e+19, 1e+20, 1e+21], "seebeck_coefficient_microvolt_per_K": {"300 K": [746, 547, 350, 160], "600 K": [815, 617, 418, 222], "900 K": [857, 658, 460, 263]}, "seebeck_coefficient_with_scattering_by_density_of_states_microvolt_per_K": {"300 K": [698, 500, 303, 114], "600 K": [774, 575, 377, 182], "900 K": [830, 631, 433, 238]}, "seebeck_coefficient_by_axis_microvolt_per_K": {"best conducting": {"300 K": [737, 539, 342, 152], "600 K": [802, 604, 406, 208], "900 K": [834, 636, 437, 238]}, "second": {"300 K": [751, 552, 355, 165], "600 K": [816, 617, 419, 221], "900 K": [844, 646, 447, 248]}, "third": {"300 K": [789, 591, 393, 202], "600 K": [874, 677, 479, 283], "900 K": [950, 752, 554, 358]}}, "conductivity_over_relaxation_time_1e18_per_ohm_m_s": {"300 K": [0.0048, 0.048, 0.47, 4.3], "600 K": [0.0031, 0.031, 0.31, 2.8], "900 K": [0.0021, 0.021, 0.21, 2.0]}, "conductivity_over_relaxation_time_by_axis_1e18_per_ohm_m_s": {"best conducting": {"300 K": [0.0086, 0.086, 0.85, 7.5], "600 K": [0.0051, 0.051, 0.51, 4.6], "900 K": [0.0033, 0.033, 0.33, 3.0]}, "second": {"300 K": [0.0046, 0.046, 0.45, 4.2], "600 K": [0.003, 0.03, 0.3, 2.8], "900 K": [0.0021, 0.021, 0.21, 1.9]}, "third": {"300 K": [0.0011, 0.011, 0.11, 1.2], "600 K": [0.0011, 0.011, 0.11, 1.1], "900 K": [0.0011, 0.011, 0.11, 1.1]}}, "fermi_level_below_the_valence_band_top_eV": {"300 K": [-0.17, -0.11, -0.05, 0.02], "600 K": [-0.39, -0.28, -0.16, -0.03], "900 K": [-0.64, -0.46, -0.29, -0.1]}, "conductivity_mass_in_electron_masses": {"300 K": [5.9, 5.9, 6.0, 6.6], "600 K": [9.1, 9.1, 9.2, 9.9], "900 K": [13, 13, 13, 14]}, "seebeck_mass_in_electron_masses": {"300 K": [7.1, 7.1, 7.0, 6.7], "600 K": [6.0, 6.0, 6.0, 5.8], "900 K": [5.5, 5.5, 5.5, 5.4]}, "highest_power_factor_over_relaxation_time_1e10_W_per_m_K2_s": {"300 K": 11, "600 K": 14, "900 K": 14}, "doping_at_that_power_factor_per_cm3": {"300 K": 9e+20, "600 K": 1e+21, "900 K": 1e+21}, "seebeck_coefficient_at_that_power_factor_microvolt_per_K": {"300 K": 172, "600 K": 222, "900 K": 263}, "gap_of_these_bands_eV": 3.62}, "structure": {"cell": {"a": 10.615, "b": 9.424, "c": 5.877, "beta": 109.62}, "sites": [["Na", "4e", 0, 0.088, 0.25], ["Na", "4e", 0, 0.7159, 0.25], ["V", "8f", 0.2078, 0.4102, 0.2327], ["O", "8f", 0.1276, 0.1001, 0.6662], ["O", "8f", 0.1434, 0.2513, 0.1738], ["O", "8f", 0.1476, 0.4967, 0.4498]], "relaxed_in": "r²SCAN", "starting_structure": "a measured one from the Crystallography Open Database"}, "ground_state": {"method": "r²SCAN", "program": "dft", "energy_above_hull_meV_per_atom": 0, "magnetic_order": "none"}, "notes_on_the_results": {"notes": ["The holes are so heavy that they may hop rather than move in bands, which the calculation assumes.", "The bands have a gap of 3.62 eV, against a gap of 3.62 eV without spin–orbit coupling.", "Within 0.3 eV of their top, the valence bands have maxima at Γ (one valley), at the zone-boundary point k = (0.5, 0.5, −0.5) (2 valleys, 0.11 eV lower), at Γ (one valley, 0.19 eV lower), at the zone-boundary point k = (1, 0, −0.5) (one valley, 0.20 eV lower) and further off at other points. Here k is in the reciprocal axes of the conventional cell. Valleys with a barrier of under 15 meV between them count as one.", "The highest power factor is sought among the dopings of 10¹⁷ to 10²¹ per cm³ that give the coefficient the carriers' own sign, and leave the Fermi level within 0.5 eV of the gap. At 600 and 900 K it is still rising at one of those limits.", "The remaining notes are on the crystal's structure and ground state.", "The crystal's relaxation began in space group Cc with 20 atoms in the primitive cell, and ended within 0.03 Å of the higher symmetry of space group C2/c."]}, "run_times": {"this_property": ["r²SCAN+SOC single point with band energies, 2 runs (20 atoms, 36 k-points): 23 s (bands at 46 k-points) and 50 s (bands at 130 k-points) on 16 vCPUs (AMD EPYC).", "BoltzTraP2, band interpolation and Boltzmann transport (20 atoms, 21 bands, 136 irreducible k-points): 10 s on 4 vCPUs (AMD EPYC).", "BoltzTraP2, band interpolation and search for valleys (20 atoms, 21 bands, 136 irreducible k-points): 4 s on 4 vCPUs (AMD EPYC).", "Together these used 20 vCPU-minutes."]}}